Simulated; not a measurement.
{"film": "amorphous InGaZnO₄ (cooled at 270 K/ps)", "defect": "one added H", "series": "Added H atoms in amorphous InGaZnO₄ (cooled at 270 K/ps), from site to site", "method": "Plane-wave PAW DFT in our DFT code, at the one k-point (¼, ¼, ¼) and at the film's own fixed lattice. r²SCAN found the structures, with the middle of a smooth cutoff at 330 eV in the searches and then at 540 eV. HSE06, DD-PBE0 and HISS are single points at those structures, at 510 eV. DD-PBE0 has 1/ε∞ = 0.279 of exact exchange, by the film's calculated ε∞, and HISS is a double range-separated hybrid. An even number of electrons was relaxed without spin, and then tested for a lower magnetic state in r²SCAN, but in the hybrids only at saddles with a narrow gap. \"HSE06, relaxed\" is no single point, but has each structure converged again in HSE06. At each charge DFT relaxed starting structures about the site, and for a full shell that stayed there a learned potential proposed more. The lowest form at the site was taken, which needn't be the lowest in the cell. Where hops were searched, it then settled, step by step, into any lower minimum that it reaches with its electrons kept, either over less than 0.2 eV or, if that minimum is no hop away, by a way no higher than its lowest hop. Values are for the settled form unless they say otherwise. H was searched throughout one sphere, of radius 3.5 Å about an O, so its forms lie at different places. At +1 it's a hydroxyl. At −1 it was searched as H⁻ on metal, and separately as a hydroxyl beside two electrons that metals trap within 4.2 Å of the H, and a level takes the lower of those in each method unless it says otherwise. That second search mostly began by drawing two metals together as the O between them made way. It had no learned potential, hops or settling, so how fast its form arises is unknown, and charge 0 wasn't started from it. A hop moves an O or H by over 1.5 Å to another site, or changes what an H is bonded to. It keeps any trapped electrons at every minimum and saddle on its way, and in r²SCAN has a barrier back of at least 0.15 eV. Its barrier is r²SCAN's highest saddle over the start, with no zero-point energy or correction for images. Where it has several, those within 0.1 eV of that one were tested too, and some lower ones, as where its prefactor is large. Its rate adds the waiting time over any of them that lengthens the wait by a quarter or more in some method. An untested one may still be the slowest. A rate is along that one way, and counts no time in any minimum but the start. A hop's end may fall further. A single hop may be undone, so these aren't the activation energies of diffusion. Climbing-image nudged elastic bands (NEBs) ran towards the likeliest neighbouring minima. A saddle was sought at each hump, and any that converged was relaxed down both sides, until saddles, or NEBs with no hump, joined the two ends, or a few rounds had run. The lowest hops found are given, with each sort of end in turn. Rates are from harmonic transition-state theory with quantum modes and no thermal expansion, times Skodje and Truhlar's tunnelling factor for a parabolic barrier. A prefactor is one saddle's rate divided by exp(−barrier/kT), so it includes the zero-point energy, which the barrier leaves out. Every method's rate has r²SCAN's prefactor, in which any other mode within 15 cm⁻¹ of zero counts as 15. The modes are the whole cell's, at the lower cutoff. Structures and charges are r²SCAN's. In, Ga and Zn count as bonded to O within 2.65, 2.35 and 2.5 Å, and to H within 2.45, 2.2 and 2.25. A bond to O is broken or made if it passes that by 0.15 Å on both sides. Coordinates are in Å from the O, the vacant site, the H or the middle of two H.", "film's_making": "The film is modelled by 8 cubic, periodic and stoichiometric cells of 168 atoms, with no surface and no hydrogen of their own. A learned potential cooled each from a melt, at 270 K/ps from 1,900 to 700 K, at no pressure. r²SCAN relaxed the cells to zero pressure, though a cube keeps a shear stress of about 1 GPa, and aged them: it put a vacancy (neutral, and +2) or a proton at each O, or a hydride beside each metal atom, relaxed, undid that and relaxed again, and kept any form that was over 0.04 eV lower with no O–O or metal–metal bond. A wider search can still find lower ones. A sputtered or ALD film isn't made so, and its structure may differ.", "known_errors": "At 34 sites r²SCAN's search was repeated with twice the effort and another seed. Of their 50 lowest barriers, 37 stayed within 0.05 eV. The rest moved by a median of 24%, and three several-fold, mostly as the defect began in another form. At the full cutoff and with opposite finite differences, 12 hops' r²SCAN prefactors moved by 0.08 of a decade (root mean square; 20%), but the harmonic approximation itself wasn't tested. Converged again in cells eight times as large, in r²SCAN at the lower cutoff, 61 barriers moved by 0.10 eV (root mean square; 12% of their mean), and most where the defect rearranges the film widely. Nine more had saddles whose filled level lay over r²SCAN's conduction edge or within 0.3 eV of it, and at least four of those ionised. Even with their electrons kept at the defect, the nine fell by 25% on average (17% in HSE06 at those structures), and two by over 75%. At the same structures, 31 r²SCAN barriers differed in VASP by 0.05 eV (root mean square; 6%). Against the RPA at the same structures, 36 barriers of defects with H were on average 12% lower in r²SCAN, and 7 to 8% in HSE06 and DD-PBE0, while HISS's scattered by 12%. For 24 of bare vacancies, the root mean square difference was 5% in HSE06 and DD-PBE0, 10% in r²SCAN and 14% in HISS. ", "lab_check": "We found no measurement of single hops in a film, or of H⁻'s, so only H⁺'s long-range diffusion was tested. For H⁺ in crystalline In₂O₃, HSE06's diffusivity at 450 °C was 6 times the measured one, within our bar of 30 times, but its activation energy was 44% (0.21 eV) too high, which misses our bar of 25%. In amorphous InGaZnO₄, HSE06's diffusivity (a geometric mean of eight cells) was off from four measured ones by a factor of 12 (from the logarithms' root mean square), within the bar of 30, being about 12 times too low at 100 °C and 19 times too high at 400. Its activation energy was 54% (0.44 eV) over the slope through those four, which misses the bar of 25%, and the other methods' were 46 to 68% over. The search was widened after the first comparison, in which HSE06 had a factor of 14 and 61%. The four are from one study, by way of a later paper's figure, of films rich in H whose ratio we took to be 1:1:1, and don't lie on one line: deuterium's slope up to 200 °C is 0.89 eV, and H's from 300 °C is 1.29. In crystalline ZnO, where we set no bar as measured slopes disagree, HSE06's diffusivity at 300 °C was about 85 times two measured ones, which traps may lower. Models of films' anneals and transistors' drift that were built on like calculations have missed their tests against measurements.", "cell": {"atoms": "In24 Ga24 Zn24 O96", "side_Å": 13.05, "film's_density_g/cm³": 5.75}, "site": "cell 2, site 107, an O that was chosen at random, apart from its cell's others", "charges": [{"charge": "+1", "start": {"hydrogen_is": "a hydroxyl", "hydrogen": [{"nearest_O_Å": 0.984, "next_O_Å": 1.76, "between_those_O_Å": 2.62, "nearest_O's_metals": "Zn at 1.97 Å (4 O), Zn at 2.06 Å (4 O), Ga at 2.10 Å (5 O)", "Bader_charge_e": 0.61}]}, "search": "29 relaxations at neighbouring places, 49 NEBs and 67 saddles", "hops": [{"hop": "the proton moves to another O", "saddles_on_the_way": 4, "H_moves_Å": [2.89], "film's_change": {"furthest_move": "O by 1.01 Å", "move_over_0.5_Å": "7 O, 2 Zn, 2 Ga and 1 In", "bonds_broken": "3 In–O, 1 Ga–O and 3 Zn–O", "bonds_made": "2 In–O, 2 Ga–O and 3 Zn–O"}, "saddle": {"its_unstable_mode_moves_most": "H", "hydrogen": [{"nearest_O_Å": 1.132, "next_O_Å": 1.27, "between_those_O_Å": 2.3, "nearest_O's_metals": "Ga at 2.00 Å (5 O), Ga at 2.11 Å (5 O), In at 2.15 Å (5 O)", "Bader_charge_e": 0.62}], "atoms_within_3.5_Å_of_the_moving_H_xyz": "H 0.00 0.00 0.00; O 0.77 0.52 0.64; O -0.60 -0.04 -1.12; Ga 0.52 1.71 -1.09; Zn -2.35 -0.44 -0.65; Ga 2.43 -0.59 0.54; Zn 0.74 -0.77 -2.34; In 0.13 1.34 2.52; O 2.38 -1.14 -1.24; O -1.89 1.77 1.57; O -0.98 2.80 -1.03; O 1.83 -1.96 1.66; O 1.22 1.19 -2.81; O -2.66 -1.96 0.55; O 1.82 2.85 -0.40", "imaginary_wavenumber_cm⁻¹": 413}, "end": {"hydrogen_is": "a hydroxyl", "hydrogen": [{"nearest_O_Å": 1.002, "next_O_Å": 1.52, "between_those_O_Å": 2.5, "nearest_O's_metals": "Ga at 1.97 Å (5 O), In at 2.07 Å (5 O)", "Bader_charge_e": 0.64}]}, "end_over_the_start_eV": {"r²SCAN": 0.45, "HSE06": 0.42, "DD-PBE0": 0.42, "HISS": 0.49, "HSE06, relaxed": 0.43}, "barrier_eV": {"r²SCAN": 0.63, "HSE06": 0.73, "DD-PBE0": 0.78, "HISS": 0.99, "HSE06, relaxed": 0.72}, "barrier's_range_across_methods": {"eV": 0.36, "percent_of_their_mean": 46}, "zero-point_change_eV": -0.15, "other_saddles_that_slow_it": [{"over_r²SCAN's_highest_eV": {"r²SCAN": -0.05, "HSE06": -0.13, "DD-PBE0": -0.15, "HISS": -0.21}, "imaginary_wavenumber_cm⁻¹": 61, "zero-point_change_eV": -0.05, "prefactor_THz": {"100 °C": 25.0, "250 °C": 17.0, "400 °C": 14.0}}], "rates": {"100 °C": {"prefactor_THz": 530.0, "log10_of_the_rate_per_second": {"r²SCAN": 5.5, "HSE06": 4.7, "DD-PBE0": 4.2, "HISS": 1.4, "HSE06, relaxed": 4.8}, "range_in_decades": 4.1, "H's_rate_over_D's": 1.4}, "250 °C": {"prefactor_THz": 190.0, "log10_of_the_rate_per_second": {"r²SCAN": 7.5, "HSE06": 7.0, "DD-PBE0": 6.7, "HISS": 4.7, "HSE06, relaxed": 7.1}, "range_in_decades": 2.8, "H's_rate_over_D's": 1.3}, "400 °C": {"prefactor_THz": 110.0, "log10_of_the_rate_per_second": {"r²SCAN": 8.7, "HSE06": 8.3, "DD-PBE0": 8.0, "HISS": 6.6, "HSE06, relaxed": 8.4}, "range_in_decades": 2.1, "H's_rate_over_D's": 1.3}}, "notes": ["Its rates, and H's over D's (in r²SCAN), count the other saddle given too, while the barrier and the prefactor beside them are those of r²SCAN's highest alone. A height over it is from single points at both saddles, as the search left them, with spin tested only at a narrow gap. Relaxed HSE06 takes HSE06's."]}, {"hop": "the proton moves to another O", "saddles_on_the_way": 3, "H_moves_Å": [3.04], "film's_change": {"furthest_move": "Zn by 1.60 Å", "move_over_0.5_Å": "1 Zn, 1 Ga and 2 O", "bonds_broken": "2 Zn–O", "bonds_made": "1 Ga–O and 1 Zn–O"}, "saddle": {"its_unstable_mode_moves_most": "O", "hydrogen": [{"nearest_O_Å": 1.02, "next_O_Å": 1.67, "between_those_O_Å": 2.69, "nearest_O's_metals": "Ga at 1.89 Å (4 O), Ga at 1.92 Å (4 O)", "Bader_charge_e": 0.65}], "moving_O's_metals": "Zn at 1.79 Å (3 O), Zn at 1.88 Å (4 O)", "atoms_within_3.5_Å_of_the_moving_O_xyz": "O 0.00 0.00 0.00; H -0.95 -0.84 1.09; Zn -1.52 0.76 -0.54; Zn 1.58 -0.33 -0.96; O 1.62 1.34 1.60; Ga 1.45 2.27 0.00; O -1.55 -1.40 1.70; O -0.09 -0.03 -2.95; O 2.03 1.70 -1.73; O -0.15 3.26 -0.03; O 0.71 -3.14 0.83; O 3.30 -0.44 -0.04; O -3.33 0.81 -0.04; O 2.09 -1.77 -2.17", "imaginary_wavenumber_cm⁻¹": 105}, "end": {"hydrogen_is": "a hydroxyl", "hydrogen": [{"nearest_O_Å": 0.968, "next_O_Å": 2.55, "between_those_O_Å": 3.5, "nearest_O's_metals": "Ga at 1.91 Å (4 O), Ga at 1.93 Å (4 O)", "Bader_charge_e": 0.61}]}, "end_over_the_start_eV": {"r²SCAN": 1.09, "HSE06": 1.21, "DD-PBE0": 1.22, "HISS": 1.3, "HSE06, relaxed": 1.21}, "barrier_eV": {"r²SCAN": 1.4, "HSE06": 1.54, "DD-PBE0": 1.59, "HISS": 1.76, "HSE06, relaxed": 1.55}, "barrier's_range_across_methods": {"eV": 0.37, "percent_of_their_mean": 24}, "zero-point_change_eV": -0.07, "rates": {"100 °C": {"prefactor_THz": 57.0, "log10_of_the_rate_per_second": {"r²SCAN": -5.1, "HSE06": -7.1, "DD-PBE0": -7.7, "HISS": -10.1, "HSE06, relaxed": -7.1}, "range_in_decades": 5.0, "H's_rate_over_D's": 1.3}, "250 °C": {"prefactor_THz": 38.0, "log10_of_the_rate_per_second": {"r²SCAN": 0.1, "HSE06": -1.3, "DD-PBE0": -1.7, "HISS": -3.4, "HSE06, relaxed": -1.3}, "range_in_decades": 3.5, "H's_rate_over_D's": 1.2}, "400 °C": {"prefactor_THz": 30.0, "log10_of_the_rate_per_second": {"r²SCAN": 3.0, "HSE06": 1.9, "DD-PBE0": 1.6, "HISS": 0.3, "HSE06, relaxed": 1.9}, "range_in_decades": 2.8, "H's_rate_over_D's": 1.2}}}, {"hop": "the proton moves to another O", "saddles_on_the_way": 1, "H_moves_Å": [2.37], "film's_change": {"furthest_move": "Ga by 0.91 Å", "move_over_0.5_Å": "1 Ga", "bonds_broken": "1 Ga–O and 1 Zn–O", "bonds_made": "1 Ga–O"}, "saddle": {"its_unstable_mode_moves_most": "H", "hydrogen": [{"nearest_O_Å": 1.244, "next_O_Å": 1.28, "between_those_O_Å": 2.45, "nearest_O's_metals": "Ga at 1.97 Å (5 O), Zn at 2.01 Å (5 O), Zn at 2.07 Å (5 O)", "Bader_charge_e": 0.6}], "atoms_within_3.5_Å_of_the_moving_H_xyz": "H 0.00 0.00 0.00; O 1.21 -0.28 0.00; O -1.13 0.11 0.59; Zn 0.38 -0.61 1.80; O -0.86 1.13 -2.07; O 1.19 2.41 0.39; Ga 0.10 2.47 -1.21; Ga 2.56 1.12 0.37; Ga -2.51 0.69 -1.42; O 1.37 -1.19 -2.61; Zn 2.82 -1.28 -0.83; O 0.31 1.19 3.00; O -0.26 -2.38 2.31; In -2.80 0.83 1.64; In -0.65 -0.82 -3.19; O -2.50 -1.05 -2.00; O 2.69 0.05 2.09", "imaginary_wavenumber_cm⁻¹": 1422}, "end": {"hydrogen_is": "a hydroxyl", "hydrogen": [{"nearest_O_Å": 0.977, "next_O_Å": 1.86, "between_those_O_Å": 2.83, "nearest_O's_metals": "Zn at 2.00 Å (3 O), In at 2.10 Å (5 O)", "Bader_charge_e": 0.59}]}, "end_over_the_start_eV": {"r²SCAN": 0.31, "HSE06": 0.36, "DD-PBE0": 0.37, "HISS": 0.39, "HSE06, relaxed": 0.36}, "barrier_eV": {"r²SCAN": 1.4, "HSE06": 1.54, "DD-PBE0": 1.59, "HISS": 1.8, "HSE06, relaxed": 1.54}, "barrier's_range_across_methods": {"eV": 0.4, "percent_of_their_mean": 25}, "zero-point_change_eV": -0.2, "rates": {"100 °C": {"prefactor_THz": 71000.0, "log10_of_the_rate_per_second": {"r²SCAN": -2.1, "HSE06": -4.0, "DD-PBE0": -4.6, "HISS": -7.4, "HSE06, relaxed": -3.9}, "range_in_decades": 5.3, "H's_rate_over_D's": 12.5}, "250 °C": {"prefactor_THz": 5700.0, "log10_of_the_rate_per_second": {"r²SCAN": 2.2, "HSE06": 0.9, "DD-PBE0": 0.4, "HISS": -1.6, "HSE06, relaxed": 0.9}, "range_in_decades": 3.8, "H's_rate_over_D's": 4.1}, "400 °C": {"prefactor_THz": 2100.0, "log10_of_the_rate_per_second": {"r²SCAN": 4.8, "HSE06": 3.8, "DD-PBE0": 3.4, "HISS": 1.8, "HSE06, relaxed": 3.8}, "range_in_decades": 3.0, "H's_rate_over_D's": 2.8}}, "notes": ["Its prefactor is unusually large, as the modes are much softer at the saddle. The harmonic rate may be too high."]}]}, {"charge": "−1", "start": {"hydrogen_is": "H on metal", "hydrogen": [{"nearest_O_Å": 2.827, "its_metals": "In at 1.72 Å (4 O)", "Bader_charge_e": -0.33}]}, "search": "22 relaxations at neighbouring places, 18 NEBs and 21 saddles", "ionising": "It can give electrons to the conduction band, as it becomes a hydroxyl. In r²SCAN the lowest such way found has its top 0.93 eV over the start. That is only an upper bound, and has no rate, since the band lies well over its true edge at this k-point.", "hops": [{"hop": "H moves among the metals", "saddles_on_the_way": 1, "H_moves_Å": [1.63], "film's_change": {"furthest_move": "O by 0.88 Å", "move_over_0.5_Å": "4 O and 1 Zn", "bonds_broken": "1 In–O and 2 Zn–O", "bonds_made": "1 In–O and 1 Zn–O"}, "saddle": {"its_unstable_mode_moves_most": "H", "hydrogen": [{"nearest_O_Å": 2.667, "its_metals": "Zn at 1.91 Å (3 O), In at 2.24 Å (5 O)", "Bader_charge_e": -0.45}], "atoms_within_3.5_Å_of_the_moving_H_xyz": "H 0.00 0.00 0.00; Zn -1.89 -0.09 0.26; In 1.75 1.27 -0.61; O -0.10 2.11 -1.62; O -1.87 1.73 0.95; Zn 1.70 0.27 2.45; O 1.94 1.95 1.37; Ga -1.29 2.83 -0.36; O 2.28 -1.38 1.64; O -0.36 -1.72 -2.68; O -2.90 -0.14 -1.52; O -0.54 -2.83 1.71; Zn -1.09 1.70 2.76", "imaginary_wavenumber_cm⁻¹": 274}, "end": {"hydrogen_is": "H on metal", "hydrogen": [{"nearest_O_Å": 2.773, "its_metals": "Zn at 1.59 Å (3 O)", "Bader_charge_e": -0.41}]}, "end_over_the_start_eV": {"r²SCAN": 0.47, "HSE06": 0.55, "DD-PBE0": 0.56, "HISS": 0.56, "HSE06, relaxed": 0.54}, "barrier_eV": {"r²SCAN": 0.67, "HSE06": 0.74, "DD-PBE0": 0.77, "HISS": 0.84, "HSE06, relaxed": 0.74}, "barrier's_range_across_methods": {"eV": 0.18, "percent_of_their_mean": 23}, "zero-point_change_eV": -0.05, "rates": {"100 °C": {"prefactor_THz": 7.3, "log10_of_the_rate_per_second": {"r²SCAN": 3.8, "HSE06": 2.8, "DD-PBE0": 2.5, "HISS": 1.5, "HSE06, relaxed": 2.8}, "range_in_decades": 2.4, "H's_rate_over_D's": 1.9}, "250 °C": {"prefactor_THz": 4.7, "log10_of_the_rate_per_second": {"r²SCAN": 6.2, "HSE06": 5.5, "DD-PBE0": 5.2, "HISS": 4.5, "HSE06, relaxed": 5.5}, "range_in_decades": 1.7, "H's_rate_over_D's": 1.6}, "400 °C": {"prefactor_THz": 3.8, "log10_of_the_rate_per_second": {"r²SCAN": 7.6, "HSE06": 7.0, "DD-PBE0": 6.8, "HISS": 6.3, "HSE06, relaxed": 7.0}, "range_in_decades": 1.3, "H's_rate_over_D's": 1.4}}}, {"hop": "from H on metal to a hydroxyl", "saddles_on_the_way": 1, "H_moves_Å": [1.94], "film's_change": {"furthest_move": "O by 0.29 Å"}, "saddle": {"its_unstable_mode_moves_most": "H", "hydrogen": [{"nearest_O_Å": 1.373, "next_O_Å": 2.76, "between_those_O_Å": 2.95, "nearest_O's_metals": "Ga at 1.90 Å (4 O), Ga at 1.91 Å (4 O), In at 2.57 Å (6 O)", "its_metals": "In at 1.88 Å (4 O)", "Bader_charge_e": 0.09}], "atoms_within_3.5_Å_of_the_moving_H_xyz": "H 0.00 0.00 0.00; O -0.89 0.86 -0.60; In 1.70 -0.20 0.77; Ga -1.69 1.42 1.02; Ga 0.18 2.33 -1.16; O 1.63 2.22 0.11; O -1.81 0.08 2.24; O 2.56 -0.55 -1.23; Zn -0.54 -1.54 -2.46; O 1.62 0.71 2.81; O -0.73 2.83 1.66; O 0.77 1.73 -2.81; O -0.86 -3.05 -1.24", "imaginary_wavenumber_cm⁻¹": 1104}, "end": {"hydrogen_is": "a hydroxyl", "hydrogen": [{"nearest_O_Å": 0.994, "next_O_Å": 2.85, "between_those_O_Å": 2.91, "nearest_O's_metals": "Ga at 1.95 Å (4 O), Ga at 1.95 Å (4 O)", "Bader_charge_e": 0.51}], "trapped_electrons": {"of_the_highest_filled_level": "In with 4 O has 29% (and gains 0.83 e)"}}, "end_over_the_start_eV": {"r²SCAN": 0.52, "HSE06": 0.57, "DD-PBE0": 0.63, "HISS": 0.8, "HSE06, relaxed": 0.54}, "barrier_eV": {"r²SCAN": 0.93, "HSE06": 0.99, "DD-PBE0": 1.04, "HISS": 1.17, "HSE06, relaxed": 1.0}, "barrier's_range_across_methods": {"eV": 0.24, "percent_of_their_mean": 24}, "zero-point_change_eV": -0.04, "rates": {"100 °C": {"prefactor_THz": 47.0, "log10_of_the_rate_per_second": {"HSE06": 0.2, "DD-PBE0": -0.4, "HISS": -2.1, "HSE06, relaxed": 0.2}, "range_in_decades": 2.4, "H's_rate_over_D's": 2.8}, "250 °C": {"prefactor_THz": 23.0, "log10_of_the_rate_per_second": {"HSE06": 3.8, "DD-PBE0": 3.3, "HISS": 2.1, "HSE06, relaxed": 3.7}, "range_in_decades": 1.7, "H's_rate_over_D's": 2.0}, "400 °C": {"prefactor_THz": 17.0, "log10_of_the_rate_per_second": {"HSE06": 5.8, "DD-PBE0": 5.4, "HISS": 4.5, "HSE06, relaxed": 5.7}, "range_in_decades": 1.3, "H's_rate_over_D's": 1.7}}, "notes": ["At the saddle, in r²SCAN, the highest filled level lies over the conduction edge or within 0.3 eV of it, so in a larger cell the band may take its electrons.", "At the end, in r²SCAN and HSE06, the highest filled level lies over the conduction edge or within 0.3 eV of it, so in a larger cell the band may take its electrons."]}]}], "note_on_the_runs": "A run of rough relaxations has up to four, with the time of all and the steps of the longest.", "run_times": ["rough r²SCAN relaxations of a search, in our DFT code, 14 runs (169 atoms): 82 to 493 s each on 8 vCPUs (AMD EPYC).", "rough r²SCAN bands, with their saddles and descents, in our DFT code, 67 runs (169 atoms): 131 to 2,872 s each on 8 vCPUs (AMD EPYC, Intel Xeon).", "r²SCAN saddle search and single point, in our DFT code, 6 runs (169 atoms): 265 to 399 s each on 8 vCPUs (AMD EPYC, Intel Xeon).", "single points in HSE06, DD-PBE0, HISS, with the search for lower states, in our DFT code, 8 runs (169 atoms): 39 to 108 s each on one H200.", "HSE06 saddle search and single point, in our DFT code, 4 runs (169 atoms): 27 to 30 s each on one H200.", "r²SCAN relaxation and single point, in our DFT code, 5 runs (169 atoms): 221 to 369 s each on 8 vCPUs (AMD EPYC, Intel Xeon).", "HSE06 relaxation and single point, in our DFT code, 4 runs (169 atoms): 25 to 43 s each on one H200.", "the whole cell's rough r²SCAN force constants, by finite differences, in our DFT code, 5 runs (169 atoms): 185 to 220 s each on one H100.", "the whole cell's rough r²SCAN force constants, by finite differences, in our DFT code, 5 runs (169 atoms): 165 to 191 s each on one H200.", "single points in HSE06, DD-PBE0, HISS, with the search for lower states, in our DFT code, 2 runs (169 atoms): 51 to 52 s each on one H100.", "HSE06 saddle search and single point, in our DFT code (169 atoms): 40 s on one H100.", "HSE06 relaxation and single point, in our DFT code (169 atoms): 25 s on one H100.", "single points in r²SCAN, HSE06, DD-PBE0, HISS, with the search for lower states, in our DFT code, 4 runs (169 atoms): 46 to 62 s each on one H100."]}